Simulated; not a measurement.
{"formula": "BaCu2Se2", "space_group": "Fddd", "property": "refractive index and optical absorption", "method": {"name": "r²SCAN by independent particles, moved to HSE06's gap, without excitons, local fields, phonons or spin–orbit coupling", "program": "dft", "known_error": "In our tests on 54 crystals with direct gaps over 1.2 eV, it missed the refractive index measured below the gap by 3% on average, while Abbe numbers were about a quarter too high, and absorption near the edge was often only half the measured."}, "notes": ["The onsets share the error of HSE06's gap. In our tests on 80 compounds of Cu or Ag, HSE06 missed the measured gap by 0.35 eV on average, and was usually too narrow.", "The remaining notes are on the crystal's structure and ground state.", "r²SCAN puts Cu's and Ag's filled d levels too high, so such a compound's gap is typically 0.6 to 1.1 eV too narrow, and can close."], "caution": "Some of these results are doubtful; see the notes after them.", "structure": {"origin_choice": 2, "cell": {"a": 7.817, "b": 10.705, "c": 10.86}, "sites": [["Ba", "8a", 0.125, 0.125, 0.125], ["Cu", "16f", 0.125, 0.5078, 0.125], ["Se", "16g", 0.125, 0.125, 0.4251]], "relaxed_in": "r²SCAN", "starting_structure": "a calculated one from the Alexandria database"}, "values": {"refractive_index_at_long_wavelengths": 2.85, "electronic_permittivity": 8.14, "refractive_index_at_589_nm": 3.45, "refractive_index_at_589_nm_by_polarisation": {"along a": 3.23, "along b": 3.23, "along c": 3.85}, "birefringence_at_long_wavelengths": 0.202, "birefringence_at_589_nm": 0.621, "abbe_number": null, "onset_of_direct_absorption_at_1_per_μm_eV": 1.73, "onset_above_band_gap_eV": 0.13, "onset_of_direct_absorption_at_10_per_μm_eV": 2.33, "direct_absorption_at_589_nm_per_μm": 5.3, "efficiency_of_an_ideal_solar_cell_0.5_μm_thick_by_direct_absorption_percent": 26.0}, "ground_state": {"method": "r²SCAN", "program": "dft", "energy_above_hull_meV_per_atom": 62, "magnetic_order": "none"}, "notes_on_the_results": {"notes": ["Every transition is moved up by 0.54 eV, which makes the least direct gap 1.60 eV, as in HSE06. That is also its band gap.", "The transition across r²SCAN's least direct gap, at Γ, is allowed: its Kane energy 2|p|²/m is 1.24 eV, as a mean over polarisations (3.7 along a, 0.00 along b and 0.00 along c). Another strong transition lies only 0.10 eV higher, and isn't counted.", "Some polarisation reaches 1 per μm at 1.63 eV, and at 1.94 eV all of them do, a spread of 0.31 eV. By axis, it is first reached at 1.63 eV along a, 1.74 eV along b and 1.94 eV along c.", "Up to 9 eV, the mean ε₂, smoothed by 0.1 eV, has peaks of 8.1 at 3.7 eV and 7.4 at 7.5 eV.", "Light of 589 nm lies above the direct gap, so the index there is the real part of a complex one, which we haven't tested and which can change fast with the wavelength. The mean index rises by 0.3036 from 656 to 486 nm, for an Abbe number of 8.1, which doesn't count, since the crystal absorbs at or near those wavelengths.", "Sunlight (AM1.5G) offers 25.5 mA/cm² above the band gap of 1.60 eV, of which a film 500 nm thick on a mirror, with no reflection at its front, absorbs 21.8. With only the radiative loss of a perfect absorber with that gap, a film's efficiency would be 26.0%.", "The remaining notes are on the crystal's structure and ground state.", "Another structure of this formula, a measured one (COD 1521194) in space group Pnma, lies 61 meV per atom below the crystal."]}, "run_times": {"this_property": ["HSE06 single point with band energies (10 atoms, 4×4×4 k-mesh, bands at 1 k-point): 24 s on 16 vCPUs (AMD EPYC).", "r²SCAN single point with independent-particle optics (10 atoms, 72 k-points, 36-point k-mesh for the optics, 133 bands, k·p interpolation between the k-points): 73 s on 4 vCPUs (AMD EPYC).", "r²SCAN single point with independent-particle optics (10 atoms, 72 k-points, 1 k-point for the optics, 26 empty bands): 18 s on 4 vCPUs (AMD EPYC).", "Together these used 12 vCPU-minutes."]}}